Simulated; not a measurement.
{"title": "A matched pair for the selective deposition of Co: Co(iPr-amd)₂, with BuSH as the inhibitor, on Cu(111) and on SiO₂", "precursor": "Co(iPr-amd)₂ [bis(N,N'-diisopropylacetamidinato)cobalt]", "inhibitor": "BuSH [butanethiol]", "co-reactant": "H₂ [hydrogen]", "series": ["Selective deposition: Co(iPr-amd)₂ [bis(N,N'-diisopropylacetamidinato)cobalt], after BuSH [butanethiol], on two surfaces. The first is each member in turn, and the second is amorphous SiO₂ with 4.1 OH per nm²", "Selective deposition: each precursor, after BuSH [butanethiol], on two surfaces. The first is bare Cu(111), and the second is amorphous SiO₂ with 4.1 OH per nm²"], "method": "Plane-wave PAW DFT, on periodic slabs. Learned potentials quenched any glass and proposed the poses and paths, and r²SCAN+rVV10 refined the lowest, so it gives the structures, bond lengths and charges. The other functionals' energies are single points on those structures, with hybrids only where the slab has a gap. A lower pose or path may exist, and only a few sorts of first reaction were searched. On a layer those were up to three sorts at what is left of the surface, and one attack on the inhibitor.", "known_errors": "Such calculations failed our test of whether they predict a measured selectivity. A kinetic rule, which we fixed beforehand, turned their energies into a call of growth on one surface, on the other, or with no selectivity. It was right for 22 of 50 published cases (44%), where always saying “no selectivity” is right for 25. Of the 25 selective cases it got 6 and had 3 backwards, and it called 9 of the other 25 selective. Where all the functionals agreed it was right for 19 of 38. On 24 further cases it got 11, as does that same guess. This tests the slabs, the energies and that rule together, and says nothing of any one energy's accuracy. The simpler comparisons of rates that are given here weren't tested themselves, and neither they nor the methods' agreement should be read as a forecast of whether or where a film grows. Each surface is one small, ideal patch, which is taken to stay as it is. A rate is that of the most reactive site that was found, however scarce, so a face with few such sites can seem as reactive as one with many. Steps, grain boundaries, dirt, later reactions, the precursor's decomposition in the gas and the growth of nuclei are left out, so a ratio of first steps' rates isn't a film's selectivity. This method's transition states missed our check against measurements: r²SCAN+rVV10 put 18 of 19, mostly of small molecules on silicon and metals, lower against the gas than experiments do, and was off by 0.38 eV on average (76% of their mean size, or 3.7 decades in a rate at 250 °C), and rev-vdW-DF2 by 0.30 eV (59%). A second check judged r²SCAN+rVV10's mean errors by pass marks that we fixed beforehand. Its measurements are mostly of small molecules, and its desorptions mostly of weakly bound ones, near 200 K. The 55 free-energy barriers to desorption from metals were 22% off, mostly too high, which passes, but is no better than guessing one value for all (rev-vdW-DF2 was 30% off, mostly too low, and misses). Without Au and Ag r²SCAN+rVV10's error is 32%, which would miss. The 31 on bare oxides and graphite were 18% off, which passes (rev-vdW-DF2 was 29% off, and misses). The 20 prefactors of desorption were 1.5 decades off, mostly too high, which only just passes, but is no better than guessing one value for all. The 16 free-energy barriers to a first reaction on metals were 26% off, mostly too low, which misses (rev-vdW-DF2 was 26% off, mostly too low, and misses). The 14 free-energy barriers to a layer's decomposition on metals were 51% off, mostly too high, which misses, and is no better than guessing one value for all (rev-vdW-DF2 was 50% off, and misses). The worst was four times too high, in a perfect layer that left its fragments no free site, and 3 more layers gave no value. The 10 chances that a precursor reacts at a collision were 4.2 decades off, too high in 8, which misses, and is no better than guessing one value for all (rev-vdW-DF2 was 4.0 decades off, too high in 8, and misses). About half of those references are our estimates from the dose that saturates a face, whereas the calculation is for its best site. The 12 chances that H₂ or CH₄ reacts at a collision with a metal were 1.6 decades off, too high in 12, which passes (rev-vdW-DF2 was 1.0 decades off, too high in 10, and passes). The 43 full layers' densities were 27% off, which misses. On metals the outcome was right for 42 of 43 molecules that react on heating, and 18 of 27 that leave whole, which misses. Another 5 of its slowest cases hadn't ended. No rate was checked for a precursor of Mo, Ru or Hf, on a native oxide, or for any precursor on a layer. The SiO₂ slab isn't in its lowest form. The values here count from the slab as it was prepared, unless they say otherwise.", "definitions": "Energies are electronic ones, in eV, with no zero-point term. A binding energy, a top and a reaction energy count from the surface and the molecule apart, and are negative where they lie lower. A reaction's top is its highest saddle, or what stands in for one, and its products may lie higher still. Its barrier is that top above the whole molecule's bound state, as it's given. No barrier was searched between that state and the gas or a path's start, so the desorption barrier is taken as the binding's size. A reaction's values are those of the site where its path was followed, and its product may lie lower at another. A table of the fastest reaction's rates takes each method's own fastest at each temperature. But on a layer each reaction's way in from the gas was followed too, and gives the top where it's the harder step. A layer's loss counts from the intact layer, with any co-reactant apart. It's that of one of the better-held molecules, so a weaker one may go sooner, and the last ones later. A method that has no value for it is given r²SCAN+rVV10's in the fates. Those and the uptakes are a freshly dosed layer's, before any co-reactant. A star marks what is bound to the surface, and ·H a molecule or ligand that has taken up a hydrogen.", "rates": {"about": "Rates are by transition-state theory, from each named method's energies on r²SCAN+rVV10's structures, with a value for each temperature. The spread is the range of the methods' logarithms. rev-vdW-DF2 and optB88-vdW are close kin, so their agreement shows little. Gases are ideal, with their translation, rigid rotation, symmetry number and spin. Calculated vibrations are r²SCAN+rVV10's harmonic ones, of the whole molecule and of the surface's light atoms that it engages. A small imaginary one counts as real, and any under 50 cm⁻¹ is raised to that. Estimated vibrations come from a rule of ours, which turns a gas's rigid motions into soft vibrations and is fitted to calculated ones, so their prefactors are only typical ones. On 919 calculated states, most of them outside that fit, it misses the free energy's thermal part by 12% on average (about 13-fold in a rate at 280 °C), and by far more with bulky ligands, so it's shifted to match a like calculated state where there is one. For a bulky precursor that is bonded or reacting on an insulator's layer, that shift instead comes from fits of ours to how tightly its structure is held, made on about 4,000 calculated states. With each face left out in turn, they miss those states' thermal part by 5% on average (about threefold in a rate at 250 °C). They're less sure in the most crowded states, and at a top that is no saddle. On a conductor's layer the same fits are used, and are less sure, since they were made on insulators. They're corrected there by half of their mean miss on the clean face, for that precursor or else for others. Every site is taken to cover 0.2 nm², to match the calculated one, to ignore its neighbours and to trap each molecule that strikes it while it's empty. Desorption follows from that by detailed balance. “At once” marks a constant over kT/h, about 10¹³ s⁻¹, where this theory fails and no spread is given. A reaction's rate is how fast an unreacted site is converted for good, if that were its only reaction. A product can fall back until its by-product leaves, or until a further step uses it up, which is assumed to take a second. Only the time that a site spends unreacted is counted, so a rate can exceed that step's. A layer's group that leaves as a molecule counts as lost only once it's in the gas. An H atom that splits off an arriving molecule on a metal is assumed not to return. The rate includes the wait for a molecule, so it can't exceed the collisions, and methods that all reach that limit may still differ on the barrier. Tunnelling, other conformers and a weakly bound molecule's free gliding are left out, so the spread isn't the whole error. These are single steps on an ideal face, and not rates of growth.", "celsius": [150, 250, 350], "pressures_Pa": {"precursor": 10, "inhibitor": 100, "co-reactant": 100}}, "surfaces": {"Cu(111)": {"is": "bare Cu(111)", "work_function_eV": {"r²SCAN+rVV10": 4.94}}, "SiO₂": {"is": "amorphous SiO₂ with 4.1 OH per nm²", "note": "This is one patch of 1.5 nm² of one glass, whose sites differ from each other and from other patches'. It has strained small rings, and hollows about 5 Å deep.", "slab's_band_edges_from_the_vacuum_eV": {"r²SCAN+rVV10": {"highest_filled": -8.15, "lowest_empty": -1.93}, "HSE06-D3(BJ)": {"highest_filled": -9.09, "lowest_empty": -1.75}}}}, "precursor_on_the_clean_surfaces": {"Cu(111)": {"cell": "1.48 nm², 108 atoms before the gas, 3×3 k-points and 510 eV", "doubts": ["Some of these results are doubtful; see the notes after them."], "whole_molecule": {"held_by": "2 bonds between its N and the face's Cu and 2 bonds between its Co and the face's Cu", "shortest_distances_Å": {"its N to the face's Cu": 2.09, "its Co to the face's Cu": 2.5}, "its_most_stretched_bond": "Co–N, by 26%", "bader_charge_of_the_bound_molecule_e": -0.23, "binding_energy_eV": {"r²SCAN+rVV10": -2.05, "rev-vdW-DF2": -1.59, "optB88-vdW": -1.91, "spread": "0.46 eV (22%)"}, "vibrations": "calculated", "desorption": {"log10_prefactor_per_second_at_250_C": 23.2, "log10_rate_constant_per_second": {"r²SCAN+rVV10": [-0.9, 3.7, 6.8], "rev-vdW-DF2": [4.6, 8.2, 10.6], "optB88-vdW": [0.7, 5.0, 7.9], "spread": [5.5, 4.5, 3.8]}}}, "fastest_reaction_by_r²SCAN+rVV10_at_250_C": {"equation": "Co(iPr-amd)₂ → C₁₆H₃₃CoN₄* + H*, by C–H scission", "doubts": ["Some of these results are doubtful; see the notes after them."], "sort": "scission of one of its C–H bonds", "lengths_at_its_top_Å": {"C–H, parting": 1.71}, "bader_charge_of_the_gas's_atoms_at_its_end_e": -0.07, "reaction_energy_eV": {"r²SCAN+rVV10": -1.57, "rev-vdW-DF2": -1.16, "optB88-vdW": -1.46, "spread": "0.41 eV (26%)"}, "vibrations": "calculated", "log10_prefactor_per_second_at_250_C": 13.5, "notes_on_the_results": {"doubts": ["By r²SCAN+rVV10 at 250 °C its H could return within a second, so its rate holds only if that H is carried off."]}}, "other_reactions": [{"equation": "Co(iPr-amd)₂ → Co(iPr-amd)* + iPr-amd*", "notes_on_the_results": {"doubts": ["No path was found."]}}], "notes_on_the_results": {"doubts": ["The bound molecule has a bond far longer than in the gas (Co–N, by 26%), so it's only loosely called whole.", "The lowest pose, at -1.96 eV in r²SCAN+rVV10, has one of the molecule's own bonds open. It isn't taken as the bound molecule, as a reaction's path opens such a bond on its way. That can be easy, and a molecule that settles in that pose is held more firmly, and may face higher barriers, than is given.", "No result was reached for scission of its Co–iPr-amd bond, which might be fast."]}}}, "inhibitor_on_the_clean_surfaces": {"Cu(111)": {"cell": "0.88 nm², 64 atoms before the gas, 4×4 k-points and 510 eV", "whole_molecule": {"held_by": "1 bond between its S and the face's Cu", "shortest_distances_Å": {"its S to the face's Cu": 2.34}, "bader_charge_of_the_bound_molecule_e": 0.05, "binding_energy_eV": {"r²SCAN+rVV10": -1.14, "rev-vdW-DF2": -0.9, "optB88-vdW": -1.0, "spread": "0.24 eV (21%)"}, "vibrations": "calculated", "desorption": {"log10_prefactor_per_second_at_250_C": 17.3, "log10_rate_constant_per_second": {"r²SCAN+rVV10": [4.6, 7.0, 8.7], "rev-vdW-DF2": [7.4, 9.3, 10.6], "optB88-vdW": [6.3, 8.4, 9.9], "spread": [2.8, 2.3, 1.9]}}}, "fastest_reaction_by_r²SCAN+rVV10_at_250_C": {"equation": "BuSH → SBu* + H*, by S–H scission", "doubts": ["Some of these results are doubtful; see the notes after them."], "sort": "scission of its S–H bond", "lengths_at_its_top_Å": {"S–H, parting": 1.67}, "bader_charge_of_the_gas's_atoms_at_its_end_e": -0.68, "barrier_eV": {"r²SCAN+rVV10": 0.41, "optB88-vdW": 0.56}, "top_eV": {"r²SCAN+rVV10": -0.73, "rev-vdW-DF2": -0.43, "optB88-vdW": -0.44, "spread": "0.30 eV (41%)"}, "vibrations": "calculated", "log10_prefactor_per_second_at_250_C": 13.1, "notes_on_the_results": {"doubts": ["Its reaction energy is that of a lower form of the product, to which no way was calculated."]}}, "log10_rate_of_the_fastest_reaction_per_site_per_second": {"r²SCAN+rVV10": [5.4, 5.4, 5.3], "rev-vdW-DF2": [5.4, 5.2, 4.8], "optB88-vdW": [5.4, 5.2, 4.8], "spread": [0.0, 0.2, 0.5]}, "other_reactions": [{"equation": "BuSH → SH* + C₄H₉*", "doubts": ["Some of these results are doubtful; see the notes after them."], "notes_on_the_results": {"doubts": ["At 250 °C its product mostly falls back.", "Its reaction energy is that of a lower form of the product, to which no way was calculated."]}}]}, "SiO₂": {"cell": "1.45 nm², 101 atoms before the gas, 1×1 k-points and 540 eV", "whole_molecule": {"held_by": "2 hydrogen bonds between its S and the face's H", "shortest_distances_Å": {"its S to the face's H": 2.17}, "bader_charge_of_the_bound_molecule_e": 0.09, "binding_energy_eV": {"r²SCAN+rVV10": -0.94, "rev-vdW-DF2": -0.9, "optB88-vdW": -1.14, "HSE06-D3(BJ)": -1.03, "ωB97M-V": -0.94, "spread": "0.24 eV (26%)"}, "vibrations": "calculated", "desorption": {"log10_prefactor_per_second_at_250_C": 17.4, "log10_rate_constant_per_second": {"r²SCAN+rVV10": [7.6, 9.5, 10.8], "rev-vdW-DF2": [8.1, 9.9, 11.1], "optB88-vdW": [5.2, 7.5, 9.1], "HSE06-D3(BJ)": [6.5, 8.6, 10.0], "ωB97M-V": [7.6, 9.5, 10.8], "spread": [2.9, 2.4, 2.0]}}}, "fastest_reaction_by_r²SCAN+rVV10_at_250_C": {"equation": "OH* + BuSH → SBu* + H₂O", "sort": "condensation of its S–H with the face's O–H group", "lengths_at_its_top_Å": {"S–H, parting": 1.68, "Si–O, parting": 1.74, "H–O, forming": 1.16, "Si–S, forming": 2.47}, "barrier_eV": {"r²SCAN+rVV10": 1.61, "rev-vdW-DF2": 1.58, "optB88-vdW": 1.62, "HSE06-D3(BJ)": 1.64, "ωB97M-V": 1.73, "spread": "0.15 eV (9%)"}, "top_eV": {"r²SCAN+rVV10": 0.67, "rev-vdW-DF2": 0.68, "HSE06-D3(BJ)": 0.61, "ωB97M-V": 0.79}, "desorption_barrier_of_the_by_product_eV": {"r²SCAN+rVV10": 0.2, "rev-vdW-DF2": 0.06, "optB88-vdW": 0.13, "HSE06-D3(BJ)": 0.06, "ωB97M-V": 0.17, "spread": "0.14 eV (70%)"}, "vibrations": "calculated", "log10_prefactor_per_second_at_250_C": 11.9}, "log10_rate_of_the_fastest_reaction_per_site_per_second": {"r²SCAN+rVV10": [-8.5, -7.0, -5.9], "rev-vdW-DF2": [-8.6, -7.1, -6.0], "optB88-vdW": [-6.6, -5.1, -4.3], "HSE06-D3(BJ)": [-7.8, -6.4, -5.4], "ωB97M-V": [-10.0, -8.1, -6.9], "spread": [3.4, 3.0, 2.6]}, "other_reactions": [{"equation": "BuSH → SBu* + H*, by S–H scission, opening one of the face's Si–O bonds", "notes_on_the_results": {"doubts": ["At 250 °C its product mostly falls back.", "A path with a saddle 0.12 eV lower was passed over, for its poorer product or its other stages."]}}]}}, "inhibitor_layers": {"Cu(111)": {"form": "a layer of C₄H₉S from BuSH, held by S–Cu bonds (BuSH → C₄H₉S* + ½ H₂)", "molecules_in_the_cell": 9, "molecules_per_nm2": 6.1, "height_Å": 7.9, "bonds_to_the_face": {"S–Cu": {"for_each_molecule": 3.0, "mean_Å": 2.31}}, "share_of_the_face_hidden_from_above": 0.97, "widest_opening_from_above_Å": 0.4, "widest_opening_with_one_missing_Å": 2.2, "energy_of_adding_the_first_eV": {"r²SCAN+rVV10": -1.59, "rev-vdW-DF2": -1.2, "optB88-vdW": -1.23, "spread": "0.39 eV (25%)"}, "loss_by_heat": {"equation": "C₄H₉S* → C₄H₉* + S*", "doubts": ["Some of these results are doubtful; see the notes after them."], "top_eV": {"r²SCAN+rVV10": 1.55, "rev-vdW-DF2": 1.43, "optB88-vdW": 1.41, "spread": "0.14 eV (9%)"}, "reaction_energy_eV": {"r²SCAN+rVV10": 1.39, "rev-vdW-DF2": 1.29, "optB88-vdW": 1.25, "spread": "0.14 eV (10%)"}, "vibrations": "calculated and estimated", "log10_rate_of_crossing_its_top_per_molecule_per_second": {"r²SCAN+rVV10": [-5.1, -1.6, 0.7], "rev-vdW-DF2": [-3.7, -0.5, 1.7], "optB88-vdW": [-3.4, -0.3, 1.9], "spread": [1.7, 1.3, 1.2]}, "notes_on_the_results": {"doubts": ["By r²SCAN+rVV10 at 250 °C its product mostly falls back, so its rate of crossing is an upper limit on its decomposing by this path.", "In C₄H₉S* → C₄H₉* + S* nothing was followed to the gas. Its products lie where the path ended, which may be far above their lowest places. So the molecule may decompose nearly as fast as it crosses that top."]}}, "loss_by_H₂": {"equation": "C₄H₉S* + H₂ → BuSH + H*", "top_eV": {"r²SCAN+rVV10": 1.17, "rev-vdW-DF2": 1.17, "optB88-vdW": 1.22, "spread": "0.05 eV (4%)"}, "reaction_energy_with_the_by_product_in_the_gas_eV": {"r²SCAN+rVV10": 1.69, "rev-vdW-DF2": 1.47, "optB88-vdW": 1.7, "spread": "0.23 eV (14%)"}, "the_same_with_the_product_settled_to_a_lower_form_which_the_rates_do_not_use_eV": {"r²SCAN+rVV10": 1.4, "rev-vdW-DF2": 1.22, "optB88-vdW": 1.45, "spread": "0.23 eV (16%)"}, "vibrations": "calculated", "notes_on_the_results": {"doubts": ["This is of H₂'s binding. No bound state of the whole molecule was found."]}}}, "SiO₂": {"form": "a layer of C₄H₉S from BuSH, held by S–Si bonds, in place of some of the face's OH (BuSH + OH* → C₄H₉S* + H₂O)", "molecules_in_the_cell": 5, "molecules_per_nm2": 3.4, "height_Å": 3.5, "bonds_to_the_face": {"S–Si": {"for_each_molecule": 1.0, "mean_Å": 2.11}}, "share_of_the_face_hidden_from_above": 0.94, "widest_opening_from_above_Å": 1.6, "widest_opening_with_one_missing_Å": 2.4, "face's_protons_left_in_the_cell": {"O–H": 1}, "energy_of_adding_the_first_eV": {"r²SCAN+rVV10": 0.24, "rev-vdW-DF2": 0.19, "optB88-vdW": 0.06, "HSE06-D3(BJ)": 0.06, "ωB97M-V": 0.2, "spread": "0.18 eV (75%)"}, "notes_on_the_results": {"doubts": ["By r²SCAN+rVV10 this form wouldn't be taken up in 100 s at 100 Pa and then stay for a second, between 100 and 300 °C, so the layer may not form.", "At 200 °C, with the inhibitor at 100 Pa and what it gives off at 0.1 Pa, this layer's free energy is about 1.7 eV a cell above that of the clean face, by r²SCAN+rVV10 and a lone molecule's thermal terms. So it would fill only with more of the inhibitor, or less of that gas."]}}}, "precursor_on_a_full_layer": {"Cu(111)": {"note": "These take the layer as given, though r²SCAN+rVV10 doesn't show it to stay at 350 °C.", "cell": "1.48 nm², with 234 atoms in the slab and its layer, 2×2 k-points and a cutoff of 510 eV", "not_searched": ["The clean face's reaction Co(iPr-amd)₂ → Co(iPr-amd)* + iPr-amd* wasn't searched here."], "whole_molecule": {"held_by": "no bond or hydrogen bond, going by distances", "shortest_distances_Å": {"its H to an inhibitor's H": 2.23}, "height_of_its_Co_above_the_undisturbed_layer's_highest_heavy_atom_Å": 5.1, "bader_charge_of_the_bound_molecule_e": 0.01, "binding_energy_eV": {"r²SCAN+rVV10": -0.56, "rev-vdW-DF2": -0.54, "optB88-vdW": -0.85, "spread": "0.31 eV (55%)"}, "vibrations": "estimated", "desorption": {"log10_rate_constant_per_second": {"r²SCAN+rVV10": ["at once", "at once", "at once"], "rev-vdW-DF2": ["at once", "at once", "at once"], "optB88-vdW": [11.7, "at once", "at once"]}}}, "fastest_reaction_by_r²SCAN+rVV10_at_250_C": {"equation": "[C₄H₉S]* + Co(iPr-amd)₂ → iPr-amd* + [C₄H₉S]Co(iPr-amd)*, where the inhibitor's group is in square brackets", "doubts": ["Its way in between the inhibitors wasn't followed all the way from the gas, and may have a higher point.", "Some of these results are doubtful; see the notes after them."], "sort": "an attack at the S that anchors the inhibitor, with a ligand going to the face's Cu", "vibrations": "estimated", "notes_on_the_results": {"doubts": ["Its energy rises all the way to its products, with no transition state. By r²SCAN+rVV10 at 250 °C its product mostly falls back, so its rate rests on the assumed further step, and would be higher if that is quicker.", "Its product is a neutral CoCuC₂₀H₄₃N₄S with no bond to the face or the layer, which could desorb. That wasn't calculated, so its rate isn't that of anything's staying, and leaves out any escape before that product falls back.", "The search drew one of the face's own Cu atoms 9.3 Å up, and the energies include that. No barrier to that was calculated.", "The search drew one of the face's own Cu atoms 9.4 Å up in the products, and the energies include that. No barrier to that was calculated."]}}, "log10_rate_of_the_fastest_reaction_per_site_per_second": {"r²SCAN+rVV10": [-38.7, -34.5, -31.6], "rev-vdW-DF2": [-32.0, -29.1, -27.1], "optB88-vdW": [-24.0, -22.6, -21.6], "spread": [14.7, 11.9, 10.0]}}, "SiO₂": "It wasn't calculated, since this layer isn't shown to stay at any of these temperatures, by any of the methods."}, "precursor_on_a_layer_with_one_molecule_missing": {"Cu(111)": {"note": "These take the layer as given, though r²SCAN+rVV10 doesn't show it to stay at 350 °C.", "cell": "1.48 nm², with 220 atoms in the slab and its layer, 2×2 k-points and a cutoff of 510 eV", "not_searched": ["The clean face's reaction Co(iPr-amd)₂ → Co(iPr-amd)* + iPr-amd* wasn't searched here."], "whole_molecule": {"held_by": "no bond or hydrogen bond, going by distances", "shortest_distances_Å": {"its H to an inhibitor's H": 2.26}, "height_of_its_Co_above_the_undisturbed_layer's_highest_heavy_atom_Å": 2.7, "bader_charge_of_the_bound_molecule_e": 0.01, "binding_energy_eV": {"r²SCAN+rVV10": -0.68, "rev-vdW-DF2": -0.6, "optB88-vdW": -1.14, "spread": "0.54 eV (79%)"}, "vibrations": "estimated", "desorption": {"log10_rate_constant_per_second": {"r²SCAN+rVV10": ["at once", "at once", "at once"], "rev-vdW-DF2": ["at once", "at once", "at once"], "optB88-vdW": [8.3, 10.7, 12.3]}}}, "fastest_reaction_by_r²SCAN+rVV10_at_250_C": {"equation": "Co(iPr-amd)₂ → C₁₆H₃₃CoN₄* + H*, by C–H scission", "doubts": ["Its way in between the inhibitors wasn't followed all the way from the gas, and may have a higher point.", "Some of these results are doubtful; see the notes after them."], "sort": "scission of one of its C–H bonds", "lengths_at_its_top_Å": {"C–H, parting": 2.02}, "reaction_energy_eV": {"r²SCAN+rVV10": 2.33, "rev-vdW-DF2": 1.83, "optB88-vdW": 1.28, "spread": "1.05 eV (45%)"}, "vibrations": "estimated", "log10_prefactor_per_second_at_250_C": 11.7, "notes_on_the_results": {"doubts": ["By r²SCAN+rVV10 at 250 °C its H could return within a second, so its rate holds only if that H is carried off.", "Its saddle wasn't followed down to the reactants and the products.", "Its product is a neutral CoC₁₆H₃₃N₄ with no bond to the face or the layer, which could desorb. That wasn't calculated, so its rate isn't that of anything's staying, and leaves out any escape before that product falls back.", "The search moved inhibitors by up to 2.3 Å across the face, and the energies include that. No barrier to those moves was calculated, so the layer may block more than this shows.", "The search drew one of the face's own Cu atoms 3.3 Å up, and the energies include that. No barrier to that was calculated.", "The search drew one of the face's own Cu atoms 3.1 Å up in the products, and the energies include that. No barrier to that was calculated."]}}, "log10_rate_of_the_fastest_reaction_per_site_per_second": {"r²SCAN+rVV10": [-37.4, -31.2, -27.0], "rev-vdW-DF2": [-33.8], "optB88-vdW": [-25.3, -21.4, -18.7]}}, "SiO₂": "It wasn't calculated, since this layer isn't shown to stay at any of these temperatures, by any of the methods."}, "run_times": {"about": "Measured hours of all the calculations that this pair draws on, most of which other records share. A card is a GPU.", "programs": ["dft", "dft", "PET-MAD-S 1.6.0", "dft-python", "simple-dftd3 1.7"], "r²SCAN+rVV10": {"core_hours": 7895.79}, "rev-vdW-DF2": {"core_hours": 287.76}, "optB88-vdW": {"core_hours": 303.62}, "HSE06-D3(BJ)": {"core_hours": 35.17, "card_hours": 0.09}, "ωB97M-V": {"core_hours": 84.91, "card_hours": 0.15}, "searches, and other runs": {"core_hours": 981.72, "card_hours": 0.24}}}